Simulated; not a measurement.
{"formula": "Ca2Cu3Al2", "space_group": "C2/m", "property": "optical response and colour of a metal", "method": {"name": "r²SCAN", "program": "dft", "known_error": "In our tests on 21 metals, its reflectance near 633 nm missed the measured one by 4 percentage points in the median, but by 19 to 28 in copper, TiN and AuAl₂, and in an earlier test by 38 in VN."}, "notes": ["The spectrum is that of independent particles, without local fields or spin–orbit coupling. The free electrons' damping isn't calculated, but taken as 0.1 eV. The transitions between bands are smeared by 0.1 eV, and their lifetimes, which would smooth peaks and dips, are left out.", "A reflectance is a flat surface's at normal incidence, and the colour is that of its mirror reflection in daylight. They and ε are means over polarisations. The film is free-standing and has that mean ε, and the sunlight is AM1.5G. The sphere is far smaller than the wavelength, and a value for a range is a mean over photon energy.", "r²SCAN puts the filled d bands of Cu too high, so any transitions from them begin too low, in a true metal by some tenths of an eV.", "The lowest plasmon is taken as the first energy at which ε₁ rises through zero with an ε₂ under 2, or under 5 if that zero is sharp. The strongest peak of energy loss can lie far higher. Over 8 eV ε₁ often grazes zero, so the plasmon can be many eV wide, and another zero could have counted. Its energy hasn't been tested against measurement."], "values": {"unscreened_plasma_energy_of_free_electrons_eV": 4.55, "least_unscreened_plasma_energy_over_polarisations_eV": 2.76, "polarisation_of_plasmon_and_onset": "in the direction in which the crystal conducts best", "lowest_plasmon_eV": 12.02, "interband_onset_eV": null, "reflectance_percent": {"450 nm": 49, "550 nm": 55, "633 nm": 62, "650 nm": 63}, "permittivity_at_633_nm": {"ε1": -7.1, "ε2": 11}, "interband_ε2": {"0.5 eV": 64, "0.75 eV": 39, "1 eV": 26, "1.25 eV": 19, "1.5 eV": 16, "2 eV": 10, "3 eV": 7.1, "5 eV": 5.1}, "plasmonic_quality_−ε1/ε2_at_633_nm": 0.64, "colour_CIELAB": {"L*": 80, "a*": 1, "b*": 6, "C*": 7}, "sunlight_absorbed_by_an_opaque_piece_percent": 37, "daylight_through_a_10_nm_film_percent": 38, "width_of_hyperbolic_range_eV": 0.0, "absorption_of_a_small_sphere_in_water_um2_per_um3": {"400 to 700 nm": 28, "700 to 1350 nm": 5.3}, "mean_interband_ε2_from_800_to_2500_nm": 29}, "structure": {"cell": {"a": 11.066, "b": 4.107, "c": 6.89, "beta": 118.8}, "sites": [["Ca", "4i", 0.3582, 0, 0.249], ["Cu", "2a", 0, 0, 0], ["Cu", "4i", 0.161, 0, 0.4242], ["Al", "4i", 0.3753, 0, 0.7929]], "relaxed_in": "r²SCAN", "starting_structure": "a calculated one from the Alexandria database"}, "ground_state": {"method": "r²SCAN", "program": "dft", "energy_above_hull_meV_per_atom": 74, "magnetic_order": "none"}, "notes_on_the_results": {"notes": ["The free electrons' plasma energy is 4.55 eV (5.8 along b, 4.5 at 48° from c and 2.8 at 19° from a). The plasmon is given for light polarised in the direction in which the crystal conducts best. With the transitions between bands, the lowest plasmon lies at 12.02 eV, where that polarisation's ε₁ rises through zero and ε₂, with the free electrons' part, is 0.62.", "For light polarised in the direction in which the crystal conducts best, the ε₂ of the transitions between bands is already over 1 at 0.3 eV, the lowest energy that is looked at, so no onset is given. A clear window, in which it stays under 1 just above the plasmon, is looked for only where the plasmon lies under 5 eV.", "At 633 nm, by axis, ε is −11 + 9.3i along b, −11 + 10i at 47° from c and 0.07 + 13i at 18° from a. Depending on the polarisation, the reflectance runs from 47 to 70%, a contrast of 23 points.", "The absorption of a small sphere of it in water has no strong, clear peak between 0.5 and 5 eV, but rises to 92 μm² per μm³ by 5 eV. The sphere's plasmon needs ε₁ near −3.5 and a small ε₂.", "From 2.77 eV to 4.13 eV, ε₁ is negative for one polarisation and positive for another, and that is the widest of several such stretches. But to count as hyperbolic it has to be larger in size than ε₂ in both, and no such range is 0.05 eV wide. Within that stretch it comes nearest at 3.48 eV, where ε is −3.6 + 6.9i at 50° from c and 1.7 + 7.2i at 21° from a."]}, "run_times": {"this_property": ["r²SCAN single point with independent-particle optics (7 atoms, 480 k-points, 240-point k-mesh for the optics, 93 bands, k·p interpolation between the k-points): 3.9 min on 4 vCPUs (Intel Xeon)."]}}